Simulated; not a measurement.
{"formula": "Rh4Pd2Sn2B", "space_group": "I4/mmm", "property": "plasma frequency and Fermi velocity", "method": {"name": "r²SCAN", "program": "The DFT code and BoltzTraP2 26.3.1", "known_error": "In our tests on 28 metals, its plasma frequencies missed the measured ones by 13% in the median and were mostly too high, most of all in the magnets Fe and FeSn, at 1.7 and 2.6 times the measured."}, "notes": ["BoltzTraP2 interpolated the bands from 150 irreducible k-points. The sums over the Fermi surface are at 300 K, without spin–orbit coupling. The plasma frequency is Drude's, unscreened. All electrons are taken to have one mean free path λ, which isn't calculated. Correlations that make electrons heavier are left out."], "values": {"plasma_frequency_eV": 2.32, "rms_fermi_velocity_1e5_m_per_s": 1.97, "resistivity_times_mean_free_path_1e-16_ohm_m2": 20.4, "lowest_plasma_frequency_eV": 1.8, "highest_plasma_frequency_eV": 2.54, "resistivity_times_mean_free_path_along_best_axis_1e-16_ohm_m2": 18.6, "resistivity_times_mean_free_path_along_worst_axis_1e-16_ohm_m2": 25.4}, "structure": {"cell": {"a": 5.74, "c": 7.977}, "sites": [["Rh", "8h", 0.2522, 0.2522, 0], ["Pd", "4e", 0, 0, 0.2607], ["Sn", "4d", 0, 0.5, 0.25], ["B", "2a", 0, 0, 0]], "relaxed_in": "r²SCAN", "starting_structure": "a calculated one from the Alexandria database"}, "ground_state": {"method": "r²SCAN", "program": "dft", "energy_above_hull_meV_per_atom": 37, "magnetic_order": "none"}, "notes_on_the_results": {"notes": ["The plasma frequency is 2.54 eV in the ab plane and 1.80 along c, with a root mean square of 2.32. On their own k-mesh, these sums have 0.78 states per eV and atom at the Fermi level.", "The resistivity times λ is 18.6 × 10⁻¹⁶ Ω m² in the ab plane and 25.4 along c, with a harmonic mean of 20.4."]}, "run_times": {"this_property": ["r²SCAN single point with band energies, 2 runs (9 atoms, 7×7×7 k-mesh): 18 s (bands at 59 k-points) and 27 s (bands at 150 k-points) on 4 vCPUs (AMD EPYC).", "r²SCAN single point with band energies (9 atoms, 7×7×7 k-mesh, bands at 320 k-points): 14 s on 16 vCPUs (AMD EPYC).", "BoltzTraP2, band interpolation and Boltzmann transport, 2 runs (9 atoms, 7 bands): 5 s (59 irreducible k-points) and 5 s (150 irreducible k-points) on 4 vCPUs (AMD EPYC).", "Together these used 7.4 vCPU-minutes."]}}